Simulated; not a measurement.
{"formula": "Gd3RuO7", "space_group": "Cmc2_1", "property": "a calculation that gave no result", "of": {"calculation": "a core-hole calculation", "settings": {"element": "Gd", "functional": "hse06"}}, "method": {"name": "a core-hole calculation in HSE06, for the crystal as relaxed in r²SCAN", "program": "dft"}, "notes": ["The remaining notes are on the crystal's structure and ground state.", "r²SCAN can choose the wrong magnetic order, or give one to a crystal that really has none."], "caution": "The crystal's structure or ground state is in some doubt; see the notes after the results.", "structure": {"cell": {"a": 10.626, "b": 7.397, "c": 7.38}, "sites": [["Gd", "4a", 0, 0.0333, 0], ["Gd", "8b", 0.2247, 0.2984, 0.2572], ["Ru", "4a", 0, 0.4988, 0.5088], ["O", "4a", 0, 0.416, 0.2586], ["O", "8b", 0.1255, 0.3063, 0.9695], ["O", "8b", 0.1304, 0.3254, 0.5485], ["O", "8b", 0.1327, 0.0243, 0.2569]], "relaxed_in": "r²SCAN", "starting_structure": "a calculated one from the Materials Project"}, "ground_state": {"method": "r²SCAN", "program": "dft", "energy_above_hull_meV_per_atom": 0, "magnetic_order": "ferrimagnetic", "kind_of_order_is_decided_in_this_method": false}, "notes_on_the_results": {"notes": ["The supercell needed more memory than a run is given here.", "The remaining notes are on the crystal's structure and ground state.", "The crystal's relaxation began in space group Cmcm with 22 atoms in the primitive cell, and didn't keep that symmetry.", "The magnetic order is undecided, since the lowest states are too close to rank with confidence.", "Without a U, the gap in r²SCAN of a compound with moments on an open d shell can be several times too narrow.", "The ground state leaves out spin–orbit coupling, which is strong on Ru, and can change or remove the moments, and with them the order and any gap."]}, "run_times": {"this_calculation": ["HSE06 single point (22 atoms, 32 k-points, spin-polarised): 1.9 min on 16 vCPUs (AMD EPYC).", "PBEsol+U DFPT permittivity and Born charges with their ground state (22 atoms, 120 k-points, 288-point k-mesh for the field's response in a reduced basis, spin-polarised): 15 min on 32 vCPUs (AMD EPYC).", "pydefect, image-charge correction: 2 s on 4 vCPUs (Intel Xeon).", "HSE06 ΔSCF core-level binding energy from a ground state and a core-hole run, out of memory (88 atoms, 8 k-points, spin-polarised): 50 s on 32 vCPUs (AMD EPYC).", "Together these used 8.8 vCPU-hours."]}}